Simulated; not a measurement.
{"molecule": "SiF3(OCH2CF3)", "what": "The cross section and rate for the ionisation of trifluoro(2,2,2-trifluoroethoxy)silane by electrons, with its polarisability, in the gas", "formula": "C2H2F6OSi", "ligands": {"OCH2CF3": "2,2,2-trifluoroethoxo"}, "about": "Each species is calculated as one molecule in vacuum, in its lowest form found. Molecules are chosen to fill series, and some have never been made.", "series": ["The ions of Si(OCH2CF3)X3, in the gas", "The ions of SiF3X, in the gas"], "method": {"structure": "The lowest form found of the neutral, a singlet, from starts that the learned potential OrbMol-v2 proposed. It was relaxed in ωB97X-D3(BJ), in PySCF.", "cross_section": "The binary-encounter-Bethe (BEB) model of Kim and Rudd (Phys. Rev. A 50, 3954), a formula with no fitted constant, on the binding and kinetic energies of Hartree–Fock orbitals from PySCF 2.15.1. Those are in def2-TZVP. The level with the largest share (99%) of the orbital that ωB97X-D3(BJ)'s ion lacks is moved to ωB97M-V's vertical ionisation energy, as is any that lies above that, and the others keep Hartree–Fock's energies, which are often too deep. The rates depend strongly on those levels, so they're rougher than the peak. It's the total over all the ions that a collision gives, but leaves out excitation followed by autoionisation. Orbitals of like energies are listed together. Atoms beyond Ne have that basis uncontracted, and SBKJC core potentials, after Huo and Kim (Chem. Phys. Lett. 319, 576). Ionisation from those cores is left out.", "on_G₀W₀'s_levels": "The same sum, on ωB97X-D3(BJ)'s orbitals in that basis, with their binding energies from PySCF's G₀W₀ (density-fitted, by analytic continuation), and with no level moved. Each estimates a band of the photoelectron spectrum, without spin–orbit coupling, though beyond about 20 eV a real band often breaks up into satellites. Levels that DFT puts deeper than 40 eV only keep DFT's energies, and are marked so. A level's make-up is Löwdin's, in the free atoms' orbitals.", "dipole_and_polarisability": "ωB97M-V without its VV10 term, in PySCF, with all electrons in x2c-TZVPPall and diffuse functions. The polarisability is the electronic part alone, from the dipole in small static fields."}, "checks_against_measurements": ["On 13 measured peak cross sections of main-group molecules (etchants, CO2 and halides of Si, Ga, Ge and Sn), BEB on Hartree–Fock's levels is off by a mean of 1.54 Å² (20.6%), and it misses the limits that were set beforehand (20% in values, 50% in their differences, and 85% of those with the right sign). Its mean signed error is -9.8%, and its largest is 3.71 Å². Its differences between related molecules are 38% off, and 10 of the 11 that are clearly not zero have the right sign. On those 13, BEB on G₀W₀'s levels is off by 22.7%, and misses the limits too. On 7 more (alcohols, oxides of nitrogen and C2H2), which are too few to judge, the two are off by 12.5% and 20.6%, or 16.1% and 19.5% with a rough value for SiMe4.", "The rates, and the cross sections away from the peak, aren't checked.", "On 240 measured photoelectron bands up to 20 eV, of 50 small closed-shell molecules with no metal (matched in order), G₀W₀ is off by a mean of 0.24 eV (1.6%) and at most 1.0 eV, which passes the limit of 3% that was set beforehand. On 58 measured first bands of closed shells, many with heavy atoms, G₀W₀ is off by a mean of 0.15 eV (1.3%) and at most 0.5 eV, which passes the limit of 3% that was set beforehand. Radicals' aren't checked.", "On 16 measured polarisabilities (of hydrides, halides, three metallocenes and OsO4), ωB97M-V is off by a mean of 0.31 Å³ (3.6%), which passes the limit of 6% that was set beforehand, as do its trends. It had no case like this one, so this counts as unchecked."], "vertical_ionisation_energy_eV": {"ωB97M-V": 12.51, "PBE0-D3(BJ)": 12.27, "r²SCAN-D4": 11.9, "B2GP-PLYP-D3(BJ)": 12.75}, "Hartree–Fock_orbitals_[binding_eV,kinetic_eV,electrons]": [[14.4, 63.1, 2, "moved to the ionisation energy"], [14.9, 52.6, 2], [17.4, 70.7, 2], [18.0, 66.6, 2], [18.2, 89.7, 6], [18.5, 86.0, 4], [19.1, 78.1, 6], [19.5, 81.2, 4], [19.9, 79.2, 2], [20.5, 65.0, 2], [20.8, 73.3, 4], [22.0, 65.4, 2], [23.0, 70.0, 6], [25.7, 69.8, 2], [29.3, 55.8, 2], [38.8, 69.8, 2], [44.5, 103.2, 8], [45.0, 104.2, 2], [47.5, 91.1, 2], [311.2, 436.2, 4], [561.0, 794.3, 2], [716.7, 1013.4, 12]], "BEB_cross_section_Å²": {"15 eV": 0.13, "20 eV": 0.854, "30 eV": 4.33, "50 eV": 8.71, "70 eV": 10.7, "100 eV": 11.7, "200 eV": 11.0, "500 eV": 7.33, "1000 eV": 4.69}, "its_peak": {"eV": 118, "Å²": 11.8}, "BEB_rate_coefficient_for_Maxwellian_electrons_m³_per_s": {"kT = 2 eV": {"value": 2.4e-17, "with_the_methods'_highest_and_lowest_ionisation_energies": [2.2e-17, 3.1e-17]}, "kT = 3 eV": {"value": 3.7e-16, "with_the_methods'_highest_and_lowest_ionisation_energies": [3.5e-16, 4.2e-16]}, "kT = 5 eV": {"value": 4.6e-15, "with_the_methods'_highest_and_lowest_ionisation_energies": [4.5e-15, 4.8e-15]}, "kT = 10 eV": {"value": 4.2e-14, "with_the_methods'_highest_and_lowest_ionisation_energies": [4.1e-14, 4.3e-14]}}, "on_G₀W₀'s_levels": {"G₀W₀_levels_[binding_eV,kinetic_eV,electrons,make-up]": [[12.9, 67.1, 2, "55% O 2p"], [13.6, 58.1, 2, "59% O 2p"], [15.6, 80.2, 2, "69% F 2p"], [15.9, 92.5, 4, "98% F 2p"], [16.1, 88.6, 4, "90% F 2p"], [16.5, 84.0, 4, "88% F 2p"], [17.2, 81.4, 10, "92% F 2p"], [17.8, 62.5, 2, "52% F 2p, 22% C 2p"], [18.7, 72.7, 4, "77% F 2p"], [18.8, 57.0, 2, "41% F 2p, 20% O 2p"], [19.9, 64.5, 2, "59% F 2p"], [20.9, 68.8, 6, "60% F 2p"], [23.2, 73.9, 2, "47% F 2p"], [26.0, 56.2, 2, "35% C 2s"], [33.4, 70.4, 2, "63% O 2s"], [38.6, 103.6, 10, "84% F 2s"], [41.6, 89.3, 2, "68% F 2s, 21% C 2s"], [284.7, 435.7, 4, "100% C 1s", "DFT's"], [524.4, 793.8, 2, "100% O 1s", "DFT's"], [674.9, 1012.8, 12, "100% F 1s", "DFT's"]], "BEB_cross_section_Å²": {"15 eV": 0.157, "20 eV": 1.64, "30 eV": 5.92, "50 eV": 10.8, "70 eV": 12.9, "100 eV": 13.9, "200 eV": 12.7, "500 eV": 8.37, "1000 eV": 5.32}, "its_peak": {"eV": 112, "Å²": 13.9}, "BEB_rate_coefficient_for_Maxwellian_electrons_m³_per_s": {"kT = 2 eV": 3.5e-17, "kT = 3 eV": 5.8e-16, "kT = 5 eV": 6.7e-15, "kT = 10 eV": 5.6e-14}, "agreement": "Its first level, at 12.92 eV, is 3% above ωB97M-V's vertical ionisation energy. Its peak is 18% above that on Hartree–Fock's levels, and its rate at kT = 3 eV is 56% above theirs."}, "in_ωB97M-V": {"dipole_moment_D": 2.23, "mean_polarisability_Å³": 7.76}, "atoms_in_ωB97X-D3(BJ)_Å": "Si 0.000 0.000 0.000; F 0.659 1.403 -0.261; F -1.391 -0.052 -0.742; F 0.951 -1.092 -0.611; F -0.510 1.727 3.519; C -1.531 1.282 2.778; F -1.636 2.087 1.705; F -2.656 1.402 3.501; C -1.346 -0.166 2.354; O -0.188 -0.312 1.569; H -1.234 -0.773 3.253; H -2.246 -0.473 1.814", "run_times": ["ωB97X-D3(BJ) relaxations of a neutral species, with its vibrations, and its single points in four functionals and with spin–orbit coupling, and its ions at that structure, its Hartree–Fock orbitals and its dipole in small fields, in PySCF (12 atoms): 1,072 s on 8 vCPUs (Intel Xeon).", "ωB97X-D3(BJ) single points of a neutral and its cation, with the neutral's Hartree–Fock orbitals and G0W0 levels, in PySCF (12 atoms): 181 s on 8 vCPUs (AMD EPYC)."]}